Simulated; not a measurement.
{"series": "On fluorides and fluorinated surfaces, a metal atom takes 2 dmae in exchange for the surface's halide", "what_changes": "the surface", "about": "These values are gathered from the members' own records, and the series may have further members that aren't given here. A pair of members is compared in the methods that have both. The methods disagree on it if two put it in opposite orders, each by more than any stated margin, and it's otherwise too close to tell if one is within that margin. Signs are counted likewise. A percentage is null where the mean size is within the margin. Agreement between methods doesn't show that they're right.", "quantities": [{"quantity": "the energy to take up the last ligand from its acid, in eV", "methods_and_checks": ["A model of a step in thermal atomic layer etching. Materials and reagents are varied systematically, so this pair needn't be a known or workable etch. Each value is the energy of its equation's right side less the left, so a large positive one is a very unfavourable step. What isn't in square brackets is a gas. Each gas is the one written molecule, though some would condense or form dimers, as those of Al and Ga do strongly. Plane-wave PAW DFT, with no zero-point terms. Learned potentials proposed the structures, r²SCAN+rVV10 converged them, and any other method is a single point on those. RPBE has no dispersion term, so can put a state that dispersion binds, as it does a large adsorbed molecule, far too high. This sort missed our check against the temperatures at which chlorosilanes and TiCl₄ begin to etch fluoride powders, which tests only an order. Over 17 cases, the energy of an atom's whole removal from one flat face in r²SCAN+rVV10 put 28 of 38 like pairs (74%) in the measured order, where the mark was 75% and chance gives 50%. Those cases rest on seven slabs, and no other ligand or sort of surface was tested. With two or more ligands on the atom, one search alone can miss a far lower form. "], "members": [{"member": "GaF₃(01-12) at its fivefold site", "note": "[Ga with 1 dmae] + Hdmae → [Ga with 2 dmae] + HF. With 1 dmae, 1 of the surface's own F has gone to a new site, and that state's energy includes this, on which the methods can differ much. With 2 dmae, 1 of the surface's own F has gone to a new site, and that state's energy includes this, on which the methods can differ much. dmae is 2-dimethylaminoethoxide. By a learned potential, the surface with 2 dmae on its Ga atom and 2 F fewer is metastable by about 0.6 eV.", "r²SCAN+rVV10": -0.78, "HSE06-D3(BJ)": -0.56, "rev-vdW-DF2": -0.57, "RPBE": 0.9, "ωB97M-V": -0.8}, {"member": "HfF₄(100)", "note": "[Hf with 1 dmae] + Hdmae → [Hf with 2 dmae] + HF. dmae is 2-dimethylaminoethoxide.", "r²SCAN+rVV10": -0.32, "HSE06-D3(BJ)": -0.2, "rev-vdW-DF2": -0.09, "ωB97M-V": -0.42}, {"member": "InF₃(01-12)", "note": "[In with 1 dmae] + Hdmae → [In with 2 dmae] + HF. With 1 dmae, 1 of the surface's own F has gone to a new site, and that state's energy includes this, on which the methods can differ much. With 2 dmae, 1 of the surface's own F has gone to a new site, and that state's energy includes this, on which the methods can differ much. dmae is 2-dimethylaminoethoxide.", "r²SCAN+rVV10": -0.5, "HSE06-D3(BJ)": -0.43, "rev-vdW-DF2": -0.37, "ωB97M-V": -0.57}, {"member": "LaF₃(0001)", "note": "[La with 1 dmae] + Hdmae → [La with 2 dmae] + HF. dmae is 2-dimethylaminoethoxide.", "r²SCAN+rVV10": -0.16, "HSE06-D3(BJ)": -0.28, "rev-vdW-DF2": -0.11, "RPBE": 0.91, "ωB97M-V": -0.27}, {"member": "MgF₂(110)", "note": "[Mg with 1 dmae] + Hdmae → [Mg with 2 dmae] + HF. dmae is 2-dimethylaminoethoxide. By a learned potential, the surface with 2 dmae on its Mg atom and 2 F fewer is metastable by about 0.7 eV.", "r²SCAN+rVV10": 0.16, "rev-vdW-DF2": 0.32, "RPBE": 1.6, "ωB97M-V": 0.07}, {"member": "ScF₃(100) at its fivefold site", "note": "[Sc with 1 dmae] + Hdmae → [Sc with 2 dmae] + HF. With 2 dmae, 1 of the surface's own F has gone to a new site, and that state's energy includes this, on which the methods can differ much. dmae is 2-dimethylaminoethoxide. By a learned potential, the surface with 2 dmae on its Sc atom and 2 F fewer is metastable by about 0.3 eV. Its own record lists a doubt.", "r²SCAN+rVV10": -0.48, "HSE06-D3(BJ)": -0.41, "rev-vdW-DF2": -0.35, "RPBE": 0.65, "ωB97M-V": -0.55}, {"member": "SnF₄(001)", "note": "[Sn with 1 dmae] + Hdmae → [Sn with 2 dmae] + HF. dmae is 2-dimethylaminoethoxide.", "r²SCAN+rVV10": -0.48, "HSE06-D3(BJ)": -0.24, "rev-vdW-DF2": -0.6, "RPBE": 0.69, "ωB97M-V": -0.52}, {"member": "SrF₂(111)", "note": "[Sr with 1 dmae] + Hdmae → [Sr with 2 dmae] + HF. dmae is 2-dimethylaminoethoxide. Its own record lists a doubt.", "r²SCAN+rVV10": 0.32, "HSE06-D3(BJ)": 0.18, "rev-vdW-DF2": 0.35, "RPBE": 1.16, "ωB97M-V": 0.28}, {"member": "ZnF₂(110)", "note": "[Zn with 1 dmae] + Hdmae → [Zn with 2 dmae] + HF. dmae is 2-dimethylaminoethoxide. By a learned potential, the surface with 2 dmae on its Zn atom and 2 F fewer is metastable by about 0.2 eV.", "r²SCAN+rVV10": -0.65, "HSE06-D3(BJ)": -0.51, "rev-vdW-DF2": -0.51, "RPBE": 0.87, "ωB97M-V": -0.67}, {"member": "fluorinated bixbyite In₂O₃(111), with 3.4 F per nm²", "note": "[In with 1 dmae] + Hdmae → [In with 2 dmae] + HF. With 2 dmae, 2 of the surface's own F have gone to new sites, and that state's energy includes this, on which the methods can differ much. dmae is 2-dimethylaminoethoxide. By a learned potential, the surface with 2 dmae on its In atom and 2 F fewer is metastable by about 0.2 eV.", "r²SCAN+rVV10": -0.39, "HSE06-D3(BJ)": -0.49, "RPBE": 1.23, "ωB97M-V": -0.46}, {"member": "fluorinated monoclinic HfO₂(-111), with 18.3 F per nm²", "note": "[Hf with 1 dmae] + Hdmae → [Hf with 2 dmae] + HF. It starts from a rebuilt surface, 1.19 eV below the prepared one in r²SCAN+rVV10, in which the Hf atom has already come out onto the surface, 6.3 Å from its site, and has 6 F as neighbours. An O and an F have also traded sites 8 Å from that atom, which gives 0.2 eV of that gain. With 1 dmae, 1 of the surface's own O has changed site. That state's energy includes this, on which the methods can differ much. With 1 dmae, the Hf atom has moved 6.5 Å from its place in the rebuilt surface. With 2 dmae, 1 of the surface's own O has changed site. That state's energy includes this, on which the methods can differ much. With 2 dmae, the Hf atom has moved 6.5 Å from its place in the rebuilt surface. dmae is 2-dimethylaminoethoxide. The whole face can rebuild to a lower form. Its own record lists a doubt.", "r²SCAN+rVV10": -0.42, "HSE06-D3(BJ)": -0.45, "rev-vdW-DF2": -0.33, "ωB97M-V": -0.61}, {"member": "fluorinated monoclinic ZrO₂(-111), with 18.0 F per nm²", "note": "[Zr with 1 dmae] + Hdmae → [Zr with 2 dmae] + HF. It starts from a rebuilt surface, 0.85 eV below the prepared one in r²SCAN+rVV10, in which the Zr atom has already come out onto the surface, 6.4 Å from its site, and has 6 F as neighbours. An O and an F have also traded sites 8 Å from that atom, which gives 0.2 eV of that gain. With 1 dmae, 1 of the surface's own O has changed site. That state's energy includes this, on which the methods can differ much. With 1 dmae, the Zr atom has moved 6.5 Å from its place in the rebuilt surface. With 2 dmae, 1 of the surface's own O has changed site. That state's energy includes this, on which the methods can differ much. With 2 dmae, the Zr atom has moved 6.6 Å from its place in the rebuilt surface. dmae is 2-dimethylaminoethoxide. The whole face can rebuild to a lower form. Its own record lists a doubt.", "r²SCAN+rVV10": -0.43, "HSE06-D3(BJ)": -0.47, "rev-vdW-DF2": -0.32, "RPBE": 1.0, "ωB97M-V": -0.61}, {"member": "fluorinated rutile SnO₂(110), with 9.3 F per nm²", "note": "[Sn with 1 dmae] + Hdmae → [Sn with 2 dmae] + HF. On the surface one dmae is more a radical than an anion. In the surface with 1 dmae on its Sn atom and 1 F fewer, the gap has all but closed in r²SCAN+rVV10, and the methods can differ much over that. With 2 dmae, 2 of the surface's own O have changed site. That state's energy includes this, on which the methods can differ much. With 2 dmae, the Sn atom has moved 3.8 Å from its site, and is already partly removed. dmae is 2-dimethylaminoethoxide. By a learned potential, the surface with 2 dmae on its Sn atom and 2 F fewer is metastable by about 2.8 eV. HSE06-D3(BJ) is less sure here. Its own record lists a doubt.", "r²SCAN+rVV10": 1.17, "HSE06-D3(BJ)": 0.99, "rev-vdW-DF2": 1.3, "RPBE": 2.42}, {"member": "fluorinated wurtzite ZnO(10-10), with 11.9 F per nm²", "note": "[Zn with 1 dmae] + Hdmae → [Zn with 2 dmae] + HF. With 1 dmae, 1 of the surface's own O has changed site. That state's energy includes this, on which the methods can differ much. With 1 dmae, the Zn atom has moved 4.4 Å from its site, and is already partly removed. With 2 dmae, 1 of the surface's own O has changed site. That state's energy includes this, on which the methods can differ much. With 2 dmae, the Zn atom has moved 4.5 Å from its site, and is already partly removed. dmae is 2-dimethylaminoethoxide. The whole face can rebuild to a lower form. Its own record lists a doubt.", "r²SCAN+rVV10": -0.34, "HSE06-D3(BJ)": -0.23, "rev-vdW-DF2": -0.1, "ωB97M-V": -0.34}, {"member": "fluorinated α-Al₂O₃(0001), with 10.2 F per nm²", "note": "[Al with 1 dmae] + Hdmae → [Al with 2 dmae] + HF. It starts from a rebuilt surface, 0.97 eV below the prepared one in r²SCAN+rVV10, in which the Al atom has moved 5.5 Å and has 3 F and 3 O as neighbours. dmae is 2-dimethylaminoethoxide. Its own record lists a doubt.", "r²SCAN+rVV10": -0.68, "HSE06-D3(BJ)": -0.72, "rev-vdW-DF2": -0.49, "RPBE": 1.01, "ωB97M-V": -0.85}, {"member": "fluorinated α-Al₂O₃(0001), with 15.3 F per nm²", "note": "[Al with 1 dmae] + Hdmae → [Al with 2 dmae] + HF. dmae is 2-dimethylaminoethoxide. By a learned potential, the surface with 2 dmae on its Al atom and 2 F fewer is metastable by about 0.3 eV. Its own record lists a doubt.", "r²SCAN+rVV10": 0.53, "HSE06-D3(BJ)": 0.41, "rev-vdW-DF2": 0.52, "RPBE": 1.43, "ωB97M-V": 0.37}, {"member": "fluorinated β-Ga₂O₃(010), with 11.6 F per nm²", "note": "[Ga with 1 dmae] + Hdmae → [Ga with 2 dmae] + HF. dmae is 2-dimethylaminoethoxide. By a learned potential, the surface with 2 dmae on its Ga atom and 2 F fewer is metastable by about 0.2 eV. The whole face can rebuild to a lower form.", "r²SCAN+rVV10": -0.65, "HSE06-D3(BJ)": -0.67, "rev-vdW-DF2": -0.53, "RPBE": 0.82, "ωB97M-V": -0.73}, {"member": "α-AlF₃(01-12) at its fivefold site", "note": "[Al with 1 dmae] + Hdmae → [Al with 2 dmae] + HF. With 1 dmae, 1 of the surface's own F has gone to a new site, and that state's energy includes this, on which the methods can differ much. With 2 dmae, 1 of the surface's own F has gone to a new site, and that state's energy includes this, on which the methods can differ much. dmae is 2-dimethylaminoethoxide.", "r²SCAN+rVV10": -0.32, "HSE06-D3(BJ)": -0.18, "rev-vdW-DF2": -0.15, "RPBE": 1.26, "ωB97M-V": -0.39}, {"member": "α-AlF₃(01-12) at its sixfold site", "note": "[Al with 1 dmae] + Hdmae → [Al with 2 dmae] + HF. With 2 dmae, 1 of the surface's own F has gone to a new site, and that state's energy includes this, on which the methods can differ much. dmae is 2-dimethylaminoethoxide.", "r²SCAN+rVV10": -0.6, "HSE06-D3(BJ)": -0.46, "rev-vdW-DF2": -0.47, "RPBE": 0.8, "ωB97M-V": -0.69}, {"member": "α-AlF₃(01-12) with one added AlF₃ unit", "note": "[Al with 1 dmae] + Hdmae → [Al with 2 dmae] + HF. dmae is 2-dimethylaminoethoxide.", "r²SCAN+rVV10": -0.73, "HSE06-D3(BJ)": -0.6, "rev-vdW-DF2": -0.51, "ωB97M-V": -0.81}, {"member": "β-ZrF₄(100)", "note": "[Zr with 1 dmae] + Hdmae → [Zr with 2 dmae] + HF. dmae is 2-dimethylaminoethoxide.", "r²SCAN+rVV10": -0.25, "HSE06-D3(BJ)": -0.15, "rev-vdW-DF2": -0.04, "ωB97M-V": -0.32}, {"member": "β-ZrF₄(100) with one added ZrF₄ unit", "note": "[Zr with 1 dmae] + Hdmae → [Zr with 2 dmae] + HF. It starts from a rebuilt surface, 0.06 eV below the prepared one in r²SCAN+rVV10, in which the Zr atom has 6 F as neighbours. HSE06-D3(BJ), rev-vdW-DF2 and above all RPBE put the prepared surface below the rebuilt one, which shifts their values wherever only one side is rebuilt. With 2 dmae, the Zr atom has moved 2.6 Å from its place in the rebuilt surface, and is already partly removed. With 2 dmae, a ligand is mainly bonded to a neighbouring Zr atom. dmae is 2-dimethylaminoethoxide.", "r²SCAN+rVV10": -0.65, "HSE06-D3(BJ)": -0.53, "rev-vdW-DF2": -0.38, "RPBE": 1.04, "ωB97M-V": -0.7}]}, {"quantity": "the energy for the atom to leave with its ligands, in eV", "methods_and_checks": ["A model of a step in thermal atomic layer etching. Materials and reagents are varied systematically, so this pair needn't be a known or workable etch. Each value is the energy of its equation's right side less the left, so a large positive one is a very unfavourable step. What isn't in square brackets is a gas. Each gas is the one written molecule, though some would condense or form dimers, as those of Al and Ga do strongly. Plane-wave PAW DFT, with no zero-point terms. Learned potentials proposed the structures, r²SCAN+rVV10 converged them, and any other method is a single point on those. RPBE has no dispersion term, so can put a state that dispersion binds, as it does a large adsorbed molecule, far too high. This sort missed our check against the temperatures at which chlorosilanes and TiCl₄ begin to etch fluoride powders, which tests only an order. Over 17 cases, the energy of an atom's whole removal from one flat face in r²SCAN+rVV10 put 28 of 38 like pairs (74%) in the measured order, where the mark was 75% and chance gives 50%. Those cases rest on seven slabs, and no other ligand or sort of surface was tested. With two or more ligands on the atom, one search alone can miss a far lower form. "], "members": [{"member": "GaF₃(01-12) at its fivefold site", "note": "[Ga with 2 dmae] → [vacancy] + GaF(dmae)₂. With 2 dmae, 1 of the surface's own F has gone to a new site, and that state's energy includes this, on which the methods can differ much. By a learned potential, the surface with 2 dmae on its Ga atom and 2 F fewer is metastable by about 0.6 eV. In r²SCAN+rVV10 the vacancy can heal by 1.1 eV.", "r²SCAN+rVV10": 5.93, "HSE06-D3(BJ)": 5.22, "rev-vdW-DF2": 4.77, "RPBE": 1.38, "ωB97M-V": 5.84}, {"member": "HfF₄(100)", "note": "[Hf with 2 dmae] → [vacancy] + HfF₂(dmae)₂.", "r²SCAN+rVV10": 4.77, "HSE06-D3(BJ)": 4.29, "rev-vdW-DF2": 3.58, "ωB97M-V": 4.9}, {"member": "InF₃(01-12)", "note": "[In with 2 dmae] → [vacancy] + InF(dmae)₂. With 2 dmae, 1 of the surface's own F has gone to a new site, and that state's energy includes this, on which the methods can differ much.", "r²SCAN+rVV10": 4.75, "HSE06-D3(BJ)": 4.38, "rev-vdW-DF2": 3.83, "RPBE": 0.98, "ωB97M-V": 4.7}, {"member": "LaF₃(0001)", "note": "[La with 2 dmae] → [vacancy] + LaF(dmae)₂.", "r²SCAN+rVV10": 6.96, "HSE06-D3(BJ)": 6.7, "rev-vdW-DF2": 5.91, "RPBE": 2.23, "ωB97M-V": 7.29}, {"member": "MgF₂(110)", "note": "[Mg with 2 dmae] → [vacancy] + Mg(dmae)₂. By a learned potential, the surface with 2 dmae on its Mg atom and 2 F fewer is metastable by about 0.7 eV. In r²SCAN+rVV10 the vacancy can heal by 1.0 eV.", "r²SCAN+rVV10": 6.42, "HSE06-D3(BJ)": 6.26, "rev-vdW-DF2": 5.49, "RPBE": 2.61, "ωB97M-V": 6.37}, {"member": "ScF₃(100) at its fivefold site", "note": "[Sc with 2 dmae] → [vacancy] + ScF(dmae)₂. With 2 dmae, 1 of the surface's own F has gone to a new site, and that state's energy includes this, on which the methods can differ much. By a learned potential, the surface with 2 dmae on its Sc atom and 2 F fewer is metastable by about 0.3 eV. In r²SCAN+rVV10 the vacancy can heal by 0.5 eV. Its own record lists a doubt.", "r²SCAN+rVV10": 5.7, "HSE06-D3(BJ)": 6.09, "rev-vdW-DF2": 5.25, "RPBE": 3.64, "ωB97M-V": 5.86}, {"member": "SnF₄(001)", "note": "[Sn with 2 dmae] → [vacancy] + SnF₂(dmae)₂.", "r²SCAN+rVV10": 5.13, "HSE06-D3(BJ)": 4.31, "rev-vdW-DF2": 4.3, "RPBE": 0.98, "ωB97M-V": 5.0}, {"member": "SrF₂(111)", "note": "[Sr with 2 dmae] → [vacancy] + Sr(dmae)₂. Its own record lists a doubt.", "r²SCAN+rVV10": 6.7, "HSE06-D3(BJ)": 6.86, "rev-vdW-DF2": 6.11, "RPBE": 4.0, "ωB97M-V": 6.87}, {"member": "ZnF₂(110)", "note": "[Zn with 2 dmae] → [vacancy] + Zn(dmae)₂. By a learned potential, the surface with 2 dmae on its Zn atom and 2 F fewer is metastable by about 0.2 eV. In r²SCAN+rVV10 the vacancy can heal by 0.7 eV.", "r²SCAN+rVV10": 5.45, "HSE06-D3(BJ)": 4.85, "rev-vdW-DF2": 4.42, "RPBE": 1.18, "ωB97M-V": 5.39}, {"member": "fluorinated bixbyite In₂O₃(111), with 3.4 F per nm²", "note": "[In with 2 dmae] → [vacancy] + InF(dmae)₂. With 2 dmae, 2 of the surface's own F have gone to new sites, and that state's energy includes this, on which the methods can differ much. By a learned potential, the surface with 2 dmae on its In atom and 2 F fewer is metastable by about 0.2 eV.", "r²SCAN+rVV10": 6.38, "HSE06-D3(BJ)": 6.14, "rev-vdW-DF2": 5.16, "RPBE": 1.76, "ωB97M-V": 6.58}, {"member": "fluorinated monoclinic HfO₂(-111), with 18.3 F per nm²", "note": "[Hf with 2 dmae] → [vacancy] + HfF₂(dmae)₂. It starts from a rebuilt surface, 1.19 eV below the prepared one in r²SCAN+rVV10, in which the Hf atom has already come out onto the surface, 6.3 Å from its site, and has 6 F as neighbours. An O and an F have also traded sites 8 Å from that atom, which gives 0.2 eV of that gain. With 2 dmae, 1 of the surface's own O has changed site. That state's energy includes this, on which the methods can differ much. With 2 dmae, the Hf atom has moved 6.5 Å from its place in the rebuilt surface. The whole face can rebuild to a lower form. Its own record lists a doubt.", "r²SCAN+rVV10": 4.14, "HSE06-D3(BJ)": 3.87, "rev-vdW-DF2": 3.14, "RPBE": -0.4, "ωB97M-V": 4.45}, {"member": "fluorinated monoclinic ZrO₂(-111), with 18.0 F per nm²", "note": "[Zr with 2 dmae] → [vacancy] + ZrF₂(dmae)₂. It starts from a rebuilt surface, 0.85 eV below the prepared one in r²SCAN+rVV10, in which the Zr atom has already come out onto the surface, 6.4 Å from its site, and has 6 F as neighbours. An O and an F have also traded sites 8 Å from that atom, which gives 0.2 eV of that gain. With 2 dmae, 1 of the surface's own O has changed site. That state's energy includes this, on which the methods can differ much. With 2 dmae, the Zr atom has moved 6.6 Å from its place in the rebuilt surface. The whole face can rebuild to a lower form. Its own record lists a doubt.", "r²SCAN+rVV10": 4.01, "HSE06-D3(BJ)": 3.86, "rev-vdW-DF2": 3.13, "RPBE": -0.42, "ωB97M-V": 4.31}, {"member": "fluorinated rutile SnO₂(110), with 9.3 F per nm²", "note": "[Sn with 2 dmae] → [vacancy] + SnF₂(dmae)₂. With 2 dmae, 2 of the surface's own O have changed site. That state's energy includes this, on which the methods can differ much. With 2 dmae, the Sn atom has moved 3.8 Å from its site, and is already partly removed. By a learned potential, the surface with 2 dmae on its Sn atom and 2 F fewer is metastable by about 2.8 eV. Its own record lists a doubt.", "r²SCAN+rVV10": 4.14, "HSE06-D3(BJ)": 4.11, "rev-vdW-DF2": 3.29, "RPBE": 0.45, "ωB97M-V": 4.37}, {"member": "fluorinated wurtzite ZnO(10-10), with 11.9 F per nm²", "note": "[Zn with 2 dmae] → [vacancy] + Zn(dmae)₂. With 2 dmae, 1 of the surface's own O has changed site. That state's energy includes this, on which the methods can differ much. With 2 dmae, the Zn atom has moved 4.5 Å from its site, and is already partly removed. Around the vacancy, 1 of the surface's own O has changed site. That state's energy includes this, on which the methods can differ much. The whole face can rebuild to a lower form. Its own record lists a doubt.", "r²SCAN+rVV10": 3.95, "HSE06-D3(BJ)": 3.51, "rev-vdW-DF2": 3.03, "ωB97M-V": 3.94}, {"member": "fluorinated α-Al₂O₃(0001), with 10.2 F per nm²", "note": "[Al with 2 dmae] → [vacancy] + AlF(dmae)₂. It starts from a rebuilt surface, 0.97 eV below the prepared one in r²SCAN+rVV10, in which the Al atom has moved 5.5 Å and has 3 F and 3 O as neighbours. Its own record lists a doubt.", "r²SCAN+rVV10": 6.09, "HSE06-D3(BJ)": 6.16, "rev-vdW-DF2": 5.45, "RPBE": 2.75, "ωB97M-V": 6.2}, {"member": "fluorinated α-Al₂O₃(0001), with 15.3 F per nm²", "note": "[Al with 2 dmae] → [vacancy] + AlF(dmae)₂. By a learned potential, the surface with 2 dmae on its Al atom and 2 F fewer is metastable by about 0.3 eV. Its own record lists a doubt.", "r²SCAN+rVV10": 3.15, "HSE06-D3(BJ)": 3.23, "rev-vdW-DF2": 2.53, "RPBE": -0.04, "ωB97M-V": 3.26}, {"member": "fluorinated β-Ga₂O₃(010), with 11.6 F per nm²", "note": "[Ga with 2 dmae] → [vacancy] + GaF(dmae)₂. By a learned potential, the surface with 2 dmae on its Ga atom and 2 F fewer is metastable by about 0.2 eV. In r²SCAN+rVV10 the vacancy can heal by 1.2 eV. The whole face can rebuild to a lower form.", "r²SCAN+rVV10": 5.82, "HSE06-D3(BJ)": 5.36, "rev-vdW-DF2": 4.79, "RPBE": 1.39, "ωB97M-V": 5.92}, {"member": "α-AlF₃(01-12) at its fivefold site", "note": "[Al with 2 dmae] → [vacancy] + AlF(dmae)₂. With 2 dmae, 1 of the surface's own F has gone to a new site, and that state's energy includes this, on which the methods can differ much. In r²SCAN+rVV10 the vacancy can heal by 0.7 eV.", "r²SCAN+rVV10": 6.2, "HSE06-D3(BJ)": 5.61, "rev-vdW-DF2": 5.16, "RPBE": 1.72, "ωB97M-V": 6.12}, {"member": "α-AlF₃(01-12) at its sixfold site", "note": "[Al with 2 dmae] → [vacancy] + AlF(dmae)₂. With 2 dmae, 1 of the surface's own F has gone to a new site, and that state's energy includes this, on which the methods can differ much. In r²SCAN+rVV10 the vacancy can heal by 0.8 eV.", "r²SCAN+rVV10": 6.24, "HSE06-D3(BJ)": 5.63, "rev-vdW-DF2": 5.19, "RPBE": 1.83, "ωB97M-V": 6.17}, {"member": "α-AlF₃(01-12) with one added AlF₃ unit", "note": "[Al with 2 dmae] → [vacancy] + AlF(dmae)₂.", "r²SCAN+rVV10": 4.32, "HSE06-D3(BJ)": 3.84, "rev-vdW-DF2": 3.45, "RPBE": 0.35, "ωB97M-V": 4.28}, {"member": "β-ZrF₄(100)", "note": "[Zr with 2 dmae] → [vacancy] + ZrF₂(dmae)₂.", "r²SCAN+rVV10": 4.52, "HSE06-D3(BJ)": 4.11, "rev-vdW-DF2": 3.41, "RPBE": 0.0, "ωB97M-V": 4.62}, {"member": "β-ZrF₄(100) with one added ZrF₄ unit", "note": "[Zr with 2 dmae] → [vacancy] + ZrF₂(dmae)₂. It starts from a rebuilt surface, 0.06 eV below the prepared one in r²SCAN+rVV10, in which the Zr atom has 6 F as neighbours. HSE06-D3(BJ), rev-vdW-DF2 and above all RPBE put the prepared surface below the rebuilt one, which shifts their values wherever only one side is rebuilt. With 2 dmae, the Zr atom has moved 2.6 Å from its place in the rebuilt surface, and is already partly removed. With 2 dmae, a ligand is mainly bonded to a neighbouring Zr atom.", "r²SCAN+rVV10": 3.51, "HSE06-D3(BJ)": 3.1, "rev-vdW-DF2": 2.69, "RPBE": -0.11, "ωB97M-V": 3.55}]}, {"quantity": "the energy of the whole removal from this site, in eV", "methods_and_checks": ["A model of a step in thermal atomic layer etching. Materials and reagents are varied systematically, so this pair needn't be a known or workable etch. Each value is the energy of its equation's right side less the left, so a large positive one is a very unfavourable step. What isn't in square brackets is a gas. Each gas is the one written molecule, though some would condense or form dimers, as those of Al and Ga do strongly. Plane-wave PAW DFT, with no zero-point terms. Learned potentials proposed the structures, r²SCAN+rVV10 converged them, and any other method is a single point on those. RPBE has no dispersion term, so can put a state that dispersion binds, as it does a large adsorbed molecule, far too high. This sort missed our check against the temperatures at which chlorosilanes and TiCl₄ begin to etch fluoride powders, which tests only an order. Over 17 cases, the energy of an atom's whole removal from one flat face in r²SCAN+rVV10 put 28 of 38 like pairs (74%) in the measured order, where the mark was 75% and chance gives 50%. Those cases rest on seven slabs, and no other ligand or sort of surface was tested. With two or more ligands on the atom, one search alone can miss a far lower form. "], "members": [{"member": "GaF₃(01-12) at its fivefold site", "note": "[surface] + 2 Hdmae → [vacancy] + GaF(dmae)₂ + 2 HF. In r²SCAN+rVV10 the vacancy can heal by 1.1 eV.", "r²SCAN+rVV10": 3.3, "HSE06-D3(BJ)": 2.95, "rev-vdW-DF2": 2.51, "RPBE": 1.85, "ωB97M-V": 3.13}, {"member": "HfF₄(100)", "note": "[surface] + 2 Hdmae → [vacancy] + HfF₂(dmae)₂ + 2 HF.", "r²SCAN+rVV10": 3.25, "HSE06-D3(BJ)": 2.95, "rev-vdW-DF2": 2.48, "RPBE": 1.49, "ωB97M-V": 3.21}, {"member": "InF₃(01-12)", "note": "[surface] + 2 Hdmae → [vacancy] + InF(dmae)₂ + 2 HF.", "r²SCAN+rVV10": 3.47, "HSE06-D3(BJ)": 3.15, "rev-vdW-DF2": 2.67, "RPBE": 2.04, "ωB97M-V": 3.32}, {"member": "LaF₃(0001)", "note": "[surface] + 2 Hdmae → [vacancy] + LaF(dmae)₂ + 2 HF.", "r²SCAN+rVV10": 6.57, "HSE06-D3(BJ)": 6.09, "rev-vdW-DF2": 5.62, "RPBE": 3.93, "ωB97M-V": 6.72}, {"member": "MgF₂(110)", "note": "[surface] + 2 Hdmae → [vacancy] + Mg(dmae)₂ + 2 HF. In r²SCAN+rVV10 the vacancy can heal by 1.0 eV.", "r²SCAN+rVV10": 6.04, "HSE06-D3(BJ)": 5.77, "rev-vdW-DF2": 5.4, "RPBE": 4.74, "ωB97M-V": 5.83}, {"member": "ScF₃(100) at its fivefold site", "note": "[surface] + 2 Hdmae → [vacancy] + ScF(dmae)₂ + 2 HF. In r²SCAN+rVV10 the vacancy can heal by 0.5 eV. Its own record lists a doubt.", "r²SCAN+rVV10": 4.42, "HSE06-D3(BJ)": 4.94, "rev-vdW-DF2": 4.28, "RPBE": 4.73, "ωB97M-V": 4.45}, {"member": "SnF₄(001)", "note": "[surface] + 2 Hdmae → [vacancy] + SnF₂(dmae)₂ + 2 HF.", "r²SCAN+rVV10": 3.21, "HSE06-D3(BJ)": 2.9, "rev-vdW-DF2": 2.13, "RPBE": 1.27, "ωB97M-V": 3.0}, {"member": "SrF₂(111)", "note": "[surface] + 2 Hdmae → [vacancy] + Sr(dmae)₂ + 2 HF. Its own record lists a doubt.", "r²SCAN+rVV10": 7.39, "HSE06-D3(BJ)": 7.25, "rev-vdW-DF2": 6.86, "RPBE": 6.19, "ωB97M-V": 7.49}, {"member": "ZnF₂(110)", "note": "[surface] + 2 Hdmae → [vacancy] + Zn(dmae)₂ + 2 HF. In r²SCAN+rVV10 the vacancy can heal by 0.7 eV.", "r²SCAN+rVV10": 3.59, "HSE06-D3(BJ)": 3.25, "rev-vdW-DF2": 2.84, "RPBE": 2.15, "ωB97M-V": 3.5}, {"member": "fluorinated bixbyite In₂O₃(111), with 3.4 F per nm²", "note": "[surface] + 2 Hdmae → [vacancy] + InF(dmae)₂ + 2 HF.", "r²SCAN+rVV10": 5.26, "HSE06-D3(BJ)": 4.91, "rev-vdW-DF2": 4.36, "RPBE": 3.42, "ωB97M-V": 5.33}, {"member": "fluorinated monoclinic HfO₂(-111), with 18.3 F per nm²", "note": "[surface] + 2 Hdmae → [vacancy] + HfF₂(dmae)₂ + 2 HF. It starts from a rebuilt surface, 1.19 eV below the prepared one in r²SCAN+rVV10, in which the Hf atom has already come out onto the surface, 6.3 Å from its site, and has 6 F as neighbours. An O and an F have also traded sites 8 Å from that atom, which gives 0.2 eV of that gain. The whole face can rebuild to a lower form. Its own record lists a doubt.", "r²SCAN+rVV10": 2.38, "HSE06-D3(BJ)": 2.31, "rev-vdW-DF2": 1.98, "RPBE": 1.71, "ωB97M-V": 2.39}, {"member": "fluorinated monoclinic ZrO₂(-111), with 18.0 F per nm²", "note": "[surface] + 2 Hdmae → [vacancy] + ZrF₂(dmae)₂ + 2 HF. It starts from a rebuilt surface, 0.85 eV below the prepared one in r²SCAN+rVV10, in which the Zr atom has already come out onto the surface, 6.4 Å from its site, and has 6 F as neighbours. An O and an F have also traded sites 8 Å from that atom, which gives 0.2 eV of that gain. The whole face can rebuild to a lower form. Its own record lists a doubt.", "r²SCAN+rVV10": 2.36, "HSE06-D3(BJ)": 2.26, "rev-vdW-DF2": 1.96, "RPBE": 1.64, "ωB97M-V": 2.35}, {"member": "fluorinated rutile SnO₂(110), with 9.3 F per nm²", "note": "[surface] + 2 Hdmae → [vacancy] + SnF₂(dmae)₂ + 2 HF. Its own record lists a doubt.", "r²SCAN+rVV10": 4.61, "HSE06-D3(BJ)": 4.59, "rev-vdW-DF2": 3.55, "RPBE": 2.47, "ωB97M-V": 4.69}, {"member": "fluorinated wurtzite ZnO(10-10), with 11.9 F per nm²", "note": "[surface] + 2 Hdmae → [vacancy] + Zn(dmae)₂ + 2 HF. Around the vacancy, 1 of the surface's own O has changed site. That state's energy includes this, on which the methods can differ much. The whole face can rebuild to a lower form. Its own record lists a doubt.", "r²SCAN+rVV10": 2.32, "HSE06-D3(BJ)": 2.26, "rev-vdW-DF2": 1.96, "RPBE": 1.74, "ωB97M-V": 2.32}, {"member": "fluorinated α-Al₂O₃(0001), with 10.2 F per nm²", "note": "[surface] + 2 Hdmae → [vacancy] + AlF(dmae)₂ + 2 HF. It starts from a rebuilt surface, 0.97 eV below the prepared one in r²SCAN+rVV10, in which the Al atom has moved 5.5 Å and has 3 F and 3 O as neighbours. Its own record lists a doubt.", "r²SCAN+rVV10": 3.37, "HSE06-D3(BJ)": 3.3, "rev-vdW-DF2": 3.02, "RPBE": 2.7, "ωB97M-V": 3.21}, {"member": "fluorinated α-Al₂O₃(0001), with 15.3 F per nm²", "note": "[surface] + 2 Hdmae → [vacancy] + AlF(dmae)₂ + 2 HF. Its own record lists a doubt.", "r²SCAN+rVV10": 3.77, "HSE06-D3(BJ)": 3.61, "rev-vdW-DF2": 3.14, "RPBE": 2.29, "ωB97M-V": 3.58}, {"member": "fluorinated β-Ga₂O₃(010), with 11.6 F per nm²", "note": "[surface] + 2 Hdmae → [vacancy] + GaF(dmae)₂ + 2 HF. In r²SCAN+rVV10 the vacancy can heal by 1.2 eV. The whole face can rebuild to a lower form.", "r²SCAN+rVV10": 3.52, "HSE06-D3(BJ)": 3.07, "rev-vdW-DF2": 2.76, "RPBE": 1.78, "ωB97M-V": 3.49}, {"member": "α-AlF₃(01-12) at its fivefold site", "note": "[surface] + 2 Hdmae → [vacancy] + AlF(dmae)₂ + 2 HF. In r²SCAN+rVV10 the vacancy can heal by 0.7 eV.", "r²SCAN+rVV10": 4.61, "HSE06-D3(BJ)": 4.24, "rev-vdW-DF2": 3.89, "RPBE": 3.08, "ωB97M-V": 4.37}, {"member": "α-AlF₃(01-12) at its sixfold site", "note": "[surface] + 2 Hdmae → [vacancy] + AlF(dmae)₂ + 2 HF. In r²SCAN+rVV10 the vacancy can heal by 0.8 eV.", "r²SCAN+rVV10": 4.68, "HSE06-D3(BJ)": 4.31, "rev-vdW-DF2": 3.94, "RPBE": 3.16, "ωB97M-V": 4.43}, {"member": "α-AlF₃(01-12) with one added AlF₃ unit", "note": "[surface] + 2 Hdmae → [vacancy] + AlF(dmae)₂ + 2 HF.", "r²SCAN+rVV10": 2.43, "HSE06-D3(BJ)": 2.2, "rev-vdW-DF2": 1.98, "RPBE": 1.66, "ωB97M-V": 2.23}, {"member": "β-ZrF₄(100)", "note": "[surface] + 2 Hdmae → [vacancy] + ZrF₂(dmae)₂ + 2 HF.", "r²SCAN+rVV10": 3.15, "HSE06-D3(BJ)": 2.89, "rev-vdW-DF2": 2.43, "RPBE": 1.4, "ωB97M-V": 3.14}, {"member": "β-ZrF₄(100) with one added ZrF₄ unit", "note": "[surface] + 2 Hdmae → [vacancy] + ZrF₂(dmae)₂ + 2 HF. It starts from a rebuilt surface, 0.06 eV below the prepared one in r²SCAN+rVV10, in which the Zr atom has 6 F as neighbours. HSE06-D3(BJ), rev-vdW-DF2 and above all RPBE put the prepared surface below the rebuilt one, which shifts their values wherever only one side is rebuilt.", "r²SCAN+rVV10": 1.8, "HSE06-D3(BJ)": 1.33, "ωB97M-V": 1.76}]}, {"quantity": "the energy of the whole removal from the bulk crystal, in eV", "methods_and_checks": ["A model of a step in thermal atomic layer etching. Materials and reagents are varied systematically, so this pair needn't be a known or workable etch. Each value is the energy of its equation's right side less the left, so a large positive one is a very unfavourable step. What isn't in square brackets is a gas. Each gas is the one written molecule, though some would condense or form dimers, as those of Al and Ga do strongly. Plane-wave PAW DFT, with no zero-point terms. Learned potentials proposed the structures, r²SCAN+rVV10 converged them, and any other method is a single point on those. RPBE has no dispersion term, so can put a state that dispersion binds, as it does a large adsorbed molecule, far too high. This sort missed our check against the temperatures at which chlorosilanes and TiCl₄ begin to etch fluoride powders, which tests only an order. Over 17 cases, the energy of an atom's whole removal from one flat face in r²SCAN+rVV10 put 28 of 38 like pairs (74%) in the measured order, where the mark was 75% and chance gives 50%. Those cases rest on seven slabs, and no other ligand or sort of surface was tested. With two or more ligands on the atom, one search alone can miss a far lower form. "], "members": [{"member": "GaF₃(01-12) at its fivefold site", "note": "[Ga's share of the crystal] + 2 Hdmae → GaF(dmae)₂ + 2 HF. It doesn't depend on the face.", "r²SCAN+rVV10": 1.47, "HSE06-D3(BJ)": 1.25, "rev-vdW-DF2": 0.99, "RPBE": 0.71, "ωB97M-V": 1.33}, {"member": "HfF₄(100)", "note": "[Hf's share of the crystal] + 2 Hdmae → HfF₂(dmae)₂ + 2 HF. It doesn't depend on the face.", "r²SCAN+rVV10": 2.33, "HSE06-D3(BJ)": 2.1, "rev-vdW-DF2": 1.77, "RPBE": 1.17, "ωB97M-V": 2.29}, {"member": "InF₃(01-12)", "note": "[In's share of the crystal] + 2 Hdmae → InF(dmae)₂ + 2 HF. It doesn't depend on the face.", "r²SCAN+rVV10": 2.28, "HSE06-D3(BJ)": 2.07, "rev-vdW-DF2": 1.75, "RPBE": 1.49, "ωB97M-V": 2.16}, {"member": "LaF₃(0001)", "note": "[La's share of the crystal] + 2 Hdmae → LaF(dmae)₂ + 2 HF. It doesn't depend on the face.", "r²SCAN+rVV10": 4.84, "HSE06-D3(BJ)": 4.62, "rev-vdW-DF2": 4.23, "RPBE": 3.27, "ωB97M-V": 4.95}, {"member": "MgF₂(110)", "note": "[Mg's share of the crystal] + 2 Hdmae → Mg(dmae)₂ + 2 HF. It doesn't depend on the face.", "r²SCAN+rVV10": 4.2, "HSE06-D3(BJ)": 4.06, "rev-vdW-DF2": 3.8, "RPBE": 3.41, "ωB97M-V": 4.06}, {"member": "ScF₃(100) at its fivefold site", "note": "[Sc's share of the crystal] + 2 Hdmae → ScF(dmae)₂ + 2 HF. It doesn't depend on the face. Its own record lists a doubt.", "r²SCAN+rVV10": 3.14, "HSE06-D3(BJ)": 3.11, "rev-vdW-DF2": 2.77, "RPBE": 2.64, "ωB97M-V": 3.14}, {"member": "SnF₄(001)", "note": "[Sn's share of the crystal] + 2 Hdmae → SnF₂(dmae)₂ + 2 HF. It doesn't depend on the face.", "r²SCAN+rVV10": 0.78, "HSE06-D3(BJ)": 0.6, "rev-vdW-DF2": 0.32, "RPBE": 0.09, "ωB97M-V": 0.66}, {"member": "SrF₂(111)", "note": "[Sr's share of the crystal] + 2 Hdmae → Sr(dmae)₂ + 2 HF. It doesn't depend on the face. Its own record lists a doubt.", "r²SCAN+rVV10": 5.24, "HSE06-D3(BJ)": 5.18, "rev-vdW-DF2": 4.84, "RPBE": 4.43, "ωB97M-V": 5.25}, {"member": "ZnF₂(110)", "note": "[Zn's share of the crystal] + 2 Hdmae → Zn(dmae)₂ + 2 HF. It doesn't depend on the face.", "r²SCAN+rVV10": 2.41, "HSE06-D3(BJ)": 2.24, "rev-vdW-DF2": 1.91, "RPBE": 1.6, "ωB97M-V": 2.37}, {"member": "α-AlF₃(01-12) at its fivefold site", "note": "[Al's share of the crystal] + 2 Hdmae → AlF(dmae)₂ + 2 HF. It doesn't depend on the face.", "r²SCAN+rVV10": 2.35, "HSE06-D3(BJ)": 2.14, "rev-vdW-DF2": 1.96, "RPBE": 1.66, "ωB97M-V": 2.16}, {"member": "α-AlF₃(01-12) at its sixfold site", "note": "[Al's share of the crystal] + 2 Hdmae → AlF(dmae)₂ + 2 HF. It doesn't depend on the face.", "r²SCAN+rVV10": 2.35, "HSE06-D3(BJ)": 2.14, "rev-vdW-DF2": 1.96, "RPBE": 1.66, "ωB97M-V": 2.16}, {"member": "α-AlF₃(01-12) with one added AlF₃ unit", "note": "[Al's share of the crystal] + 2 Hdmae → AlF(dmae)₂ + 2 HF. It doesn't depend on the face.", "r²SCAN+rVV10": 2.35, "HSE06-D3(BJ)": 2.14, "rev-vdW-DF2": 1.96, "RPBE": 1.66, "ωB97M-V": 2.16}, {"member": "β-ZrF₄(100)", "note": "[Zr's share of the crystal] + 2 Hdmae → ZrF₂(dmae)₂ + 2 HF. It doesn't depend on the face.", "r²SCAN+rVV10": 2.3, "HSE06-D3(BJ)": 2.08, "rev-vdW-DF2": 1.75, "RPBE": 1.13, "ωB97M-V": 2.27}, {"member": "β-ZrF₄(100) with one added ZrF₄ unit", "note": "[Zr's share of the crystal] + 2 Hdmae → ZrF₂(dmae)₂ + 2 HF. It doesn't depend on the face.", "r²SCAN+rVV10": 2.3, "HSE06-D3(BJ)": 2.08, "rev-vdW-DF2": 1.75, "RPBE": 1.13, "ωB97M-V": 2.27}], "agreement": {"margin": 0.03, "all methods but RPBE": {"on_each_member's_sign": {"agree": 14, "disagree": 0}, "on_each_pair's_order": {"agree": 67, "disagree": 12, "too_close_to_tell": 12}}, "all methods": {"on_each_member's_sign": {"agree": 14, "disagree": 0}, "on_each_pair's_order": {"agree": 66, "disagree": 16, "too_close_to_tell": 9}}, "HSE06-D3(BJ) against r²SCAN+rVV10": {"on_each_member's_sign": {"agree": 14, "disagree": 0}, "on_each_pair's_order": {"agree": 79, "disagree": 0, "too_close_to_tell": 12}, "mean_difference": -0.181, "mean_absolute_difference_as_percent_of_the_mean_size": 6.6, "mean_absolute_difference_in_changes_between_members_as_percent_of_their_mean_size": 4.7}, "rev-vdW-DF2 against r²SCAN+rVV10": {"on_each_member's_sign": {"agree": 14, "disagree": 0}, "on_each_pair's_order": {"agree": 76, "disagree": 3, "too_close_to_tell": 12}, "mean_difference": -0.47, "mean_absolute_difference_as_percent_of_the_mean_size": 17.2, "mean_absolute_difference_in_changes_between_members_as_percent_of_their_mean_size": 7.2}, "ωB97M-V against r²SCAN+rVV10": {"on_each_member's_sign": {"agree": 14, "disagree": 0}, "on_each_pair's_order": {"agree": 71, "disagree": 6, "too_close_to_tell": 14}, "mean_difference": -0.0793, "mean_absolute_difference_as_percent_of_the_mean_size": 3.5, "mean_absolute_difference_in_changes_between_members_as_percent_of_their_mean_size": 8.0}, "RPBE against r²SCAN+rVV10": {"on_each_member's_sign": {"agree": 14, "disagree": 0}, "on_each_pair's_order": {"agree": 75, "disagree": 5, "too_close_to_tell": 11}, "mean_difference": -0.878, "mean_absolute_difference_as_percent_of_the_mean_size": 32.1, "mean_absolute_difference_in_changes_between_members_as_percent_of_their_mean_size": 23.2}}}]}